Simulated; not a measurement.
{"material": "amorphous Dy₀.₇Y₀.₃O₁.₅ on 3C-SiC", "family": "amorphous insulators on silicon, germanium and other cubic channels", "design": {"channel": "3C-SiC", "host": "Dy", "guest": "Y", "share": 0.3, "nitrogen": 0}, "what": "one cell of amorphous Dy₀.₇Y₀.₃O₁.₅", "formula": "Dy28Y12O60", "method": "Quenched from the melt with the learned potential PET-MAD, which also gave the vibrations, and relaxed with its cell in r²SCAN (our DFT code). The gap with vibrations is from one snapshot, so its difference from the gap at rest is noisy. A gap is at Γ. It passes over one filled level for every 20 anions, and up to as many empty ones that are spread over fewer than ten atoms. The optical permittivity is from r²SCAN in VASP.", "check_against_measurements": {"summary": "This method failed its check, against internal photoemission from one group on 12 channels and photoemission from seven groups on silicon. Between channels, a change in the insulator's conduction edge over the channel's valence edge was 0.68 eV off (root mean square), where 0.5 was allowed and predicting no change gives 0.70. A change of insulator was 0.69 eV off for electrons, against 0.64, and 0.87 for holes, against 0.92. Without silica, both were about twice as far off as predicting no change. Against internal photoemission, the conduction edges of insulators other than silica lay 0.5 eV too low on silicon, on average, and 0.5 eV too high on germanium. Barriers for holes were 0.7 eV too high on average, and Al₂O₃'s and HfO₂'s on silicon 0.9 to 2.3 eV too high. Nine of the alloy channels weren't compared, SiGe among them. The channel's gap, which the barrier for electrons subtracts, is unchecked, as are the density, the permittivity and the bonds.", "properties": {}}, "known_limit": "Where our DFT code holds a lanthanide's 4f shell in the core, it uses pslibrary's PAW files with an added f projector. That projector was set by agreement with VASP, so a repeat in VASP isn't wholly independent.", "caveats": ["The learned potential treated Dy as Y. DFT has Dy with its 4f shell in the core, so the edges leave out any 4f levels.", "By our own rule, a cell is partly crystallised if its cations' strongest Bragg peak is over half a perfect crystal's. Glassy ones have 0.15 to 0.4 of it, and some lie between.", "The hybrid's gaps of these glasses can miss those of real films by about 2 eV either way. Silica's is 9.9 eV against a measured 8.9 (Afanas'ev and Stesmans, 2000)."], "quench_ps": 13.8, "partly_crystallised": false, "density_g_cm3": 7.034, "optical_permittivity_zz": 3.732, "gap_ev": {"r2scan": 3.778, "hse06": 4.752, "dielectric_dependent_pbe0": 5.64, "dielectric_dependent_pbe0_with_vibrations": 5.508}, "cations": {"Dy": {"anions_around": 6.107, "median_bond_angstrom": 2.275}, "Y": {"anions_around": 5.75, "median_bond_angstrom": 2.259}}, "largest_force_left_ev_angstrom": 0.039, "structure_from_learned_potential": {"lattice_angstrom": [[11.607, 0.0, 0.0], [0.0, 11.607, 0.0], [0.0, 0.0, 11.607]], "sites_fractional": [["Dy", 0.733, 0.3004, 0.3857], ["O", 0.0889, 0.6444, 0.3671], ["O", 0.2654, 0.4731, 0.8063], ["Y", 0.2725, 0.5733, 0.3937], ["Dy", 0.9782, 0.9425, 0.0776], ["Dy", 0.7666, 0.067, 0.2201], ["Y", 0.2328, 0.3043, 0.2729], ["Dy", 0.0523, 0.6385, 0.6035], ["O", 0.8087, 0.1146, 0.3985], ["O", 0.1424, 0.2871, 0.7137], ["O", 0.985, 0.9704, 0.8516], ["Dy", 0.4663, 0.6034, 0.1488], ["O", 0.0827, 0.4576, 0.5329], ["Y", 0.2928, 0.6123, 0.9232], ["O", 0.6134, 0.117, 0.1101], ["Dy", 0.7392, 0.7605, 0.598], ["Dy", 0.9758, 0.3474, 0.6467], ["O", 0.3765, 0.214, 0.1712], ["Dy", 0.4806, 0.0538, 0.232], ["Y", 0.4738, 0.873, 0.9223], ["O", 0.2938, 0.6998, 0.0985], ["O", 0.5614, 0.8098, 0.7551], ["Y", 0.7647, 0.5031, 0.162], ["O", 0.6541, 0.9219, 0.9663], ["Y", 0.5097, 0.9842, 0.6433], ["Dy", 0.1661, 0.883, 0.8402], ["O", 0.6433, 0.9135, 0.5212], ["O", 0.9712, 0.0946, 0.2177], ["Dy", 0.9712, 0.468, 0.3705], ["Dy", 0.9114, 0.142, 0.8474], ["Dy", 0.0097, 0.9518, 0.6432], ["O", 0.8789, 0.7929, 0.9937], ["Y", 0.9752, 0.8082, 0.3516], ["O", 0.3738, 0.097, 0.5633], ["Dy", 0.2768, 0.1338, 0.0342], ["Dy", 0.4426, 0.3855, 0.8468], ["O", 0.4928, 0.559, 0.773], ["Dy", 0.253, 0.4227, 0.6231], ["O", 0.301, 0.2455, 0.8934], ["O", 0.6116, 0.9198, 0.2539], ["Dy", 0.6146, 0.1129, 0.9211], ["O", 0.2317, 0.4919, 0.2302], ["O", 0.0827, 0.8115, 0.1904], ["O", 0.8503, 0.8884, 0.221], ["O", 0.9655, 0.3069, 0.9154], ["Y", 0.6045, 0.5476, 0.3925], ["Dy", 0.4757, 0.2583, 0.5031], ["O", 0.3965, 0.3098, 0.6734], ["O", 0.7447, 0.0804, 0.7934], ["O", 0.7822, 0.7048, 0.7795], ["O", 0.5796, 0.6797, 0.5261], ["O", 0.9022, 0.7165, 0.5064], ["Dy", 0.7034, 0.8072, 0.1239], ["O", 0.3229, 0.3911, 0.4386], ["O", 0.451, 0.0438, 0.8233], ["Dy", 0.2579, 0.9865, 0.4721], ["Dy", 0.1096, 0.6129, 0.1561], ["O", 0.571, 0.4582, 0.2184], ["O", 0.2631, 0.6152, 0.5845], ["O", 0.9514, 0.5159, 0.179], ["O", 0.1064, 0.5686, 0.9679], ["O", 0.9689, 0.5216, 0.7309], ["O", 0.0605, 0.7744, 0.7331], ["O", 0.3254, 0.7765, 0.8335], ["O", 0.7661, 0.5544, 0.9758], ["O", 0.3983, 0.857, 0.5471], ["Dy", 0.7613, 0.0707, 0.5788], ["O", 0.6621, 0.6626, 0.2289], ["Dy", 0.7988, 0.8889, 0.847], ["Dy", 0.553, 0.2952, 0.1368], ["O", 0.7835, 0.4886, 0.3557], ["Dy", 0.006, 0.1528, 0.3927], ["O", 0.6003, 0.1478, 0.5973], ["Dy", 0.5185, 0.8222, 0.3988], ["O", 0.9415, 0.1368, 0.6461], ["O", 0.3946, 0.9759, 0.0721], ["O", 0.8312, 0.9109, 0.6577], ["Dy", 0.4257, 0.7004, 0.6592], ["O", 0.7728, 0.3003, 0.1891], ["O", 0.0595, 0.9444, 0.4582], ["Y", 0.2928, 0.1573, 0.7258], ["O", 0.0413, 0.3116, 0.2913], ["O", 0.8603, 0.0954, 0.0268], ["O", 0.1985, 0.144, 0.3831], ["O", 0.5711, 0.2924, 0.9472], ["Y", 0.9226, 0.6183, 0.8896], ["O", 0.1911, 0.9956, 0.6943], ["O", 0.4137, 0.4927, 0.0058], ["Dy", 0.2614, 0.8683, 0.1603], ["O", 0.1479, 0.2647, 0.0789], ["O", 0.5652, 0.1989, 0.3299], ["Dy", 0.9577, 0.2595, 0.1177], ["O", 0.5452, 0.718, 0.0153], ["O", 0.9002, 0.3162, 0.4804], ["O", 0.166, 0.969, 0.0186], ["Y", 0.1426, 0.3667, 0.9069], ["O", 0.6039, 0.3911, 0.4864], ["O", 0.4327, 0.6535, 0.3347], ["Y", 0.6305, 0.6345, 0.8687], ["O", 0.357, 0.925, 0.3179]]}, "structure_after_r2scan": {"lattice_angstrom": [[11.586, 0.189, 0.029], [0.189, 11.714, 0.008], [0.029, 0.008, 11.444]], "sites_fractional": [["Dy", 0.7356, 0.3013, 0.3852], ["O", 0.0901, 0.6496, 0.3717], ["O", 0.2655, 0.4714, 0.8092], ["Y", 0.2706, 0.5705, 0.3917], ["Dy", 0.9804, 0.9429, 0.0758], ["Dy", 0.7657, 0.0645, 0.2213], ["Y", 0.2269, 0.3024, 0.2711], ["Dy", 0.0527, 0.6404, 0.6013], ["O", 0.8091, 0.1168, 0.4002], ["O", 0.1443, 0.2902, 0.7125], ["O", 0.9857, 0.97, 0.8543], ["Dy", 0.4717, 0.6068, 0.1488], ["O", 0.0823, 0.4581, 0.5319], ["Y", 0.2949, 0.6108, 0.924], ["O", 0.6127, 0.1156, 0.1102], ["Dy", 0.7395, 0.761, 0.5974], ["Dy", 0.9769, 0.352, 0.6496], ["O", 0.3763, 0.2138, 0.17], ["Dy", 0.4813, 0.0543, 0.2338], ["Y", 0.4744, 0.8723, 0.9222], ["O", 0.2939, 0.6989, 0.1013], ["O", 0.5616, 0.8074, 0.7527], ["Y", 0.7615, 0.5033, 0.164], ["O", 0.6557, 0.9182, 0.9657], ["Y", 0.5086, 0.9816, 0.6414], ["Dy", 0.1706, 0.8855, 0.8374], ["O", 0.6431, 0.9124, 0.5186], ["O", 0.9707, 0.0907, 0.2183], ["Dy", 0.9705, 0.4692, 0.3691], ["Dy", 0.9086, 0.1413, 0.8451], ["Dy", 0.0115, 0.9532, 0.6414], ["O", 0.8855, 0.7905, 0.9947], ["Y", 0.976, 0.8125, 0.3528], ["O", 0.3739, 0.0978, 0.5587], ["Dy", 0.2799, 0.1326, 0.0323], ["Dy", 0.4443, 0.385, 0.846], ["O", 0.4903, 0.5592, 0.7746], ["Dy", 0.253, 0.4241, 0.6234], ["O", 0.3033, 0.2484, 0.894], ["O", 0.6135, 0.9184, 0.2527], ["Dy", 0.6114, 0.1087, 0.9203], ["O", 0.2145, 0.4875, 0.2337], ["O", 0.0853, 0.8156, 0.1915], ["O", 0.8502, 0.8887, 0.2194], ["O", 0.9647, 0.3051, 0.9111], ["Y", 0.6005, 0.544, 0.3979], ["Dy", 0.4758, 0.2563, 0.5001], ["O", 0.3971, 0.3087, 0.6729], ["O", 0.7452, 0.0759, 0.7928], ["O", 0.7859, 0.706, 0.7802], ["O", 0.5799, 0.68, 0.528], ["O", 0.9018, 0.7169, 0.5044], ["Dy", 0.7064, 0.8056, 0.124], ["O", 0.3235, 0.3884, 0.4368], ["O", 0.4485, 0.0425, 0.8245], ["Dy", 0.2576, 0.9875, 0.4725], ["Dy", 0.1061, 0.6203, 0.1576], ["O", 0.572, 0.4579, 0.2214], ["O", 0.2635, 0.6134, 0.5839], ["O", 0.9444, 0.5356, 0.1824], ["O", 0.1075, 0.5682, 0.9701], ["O", 0.9738, 0.5247, 0.7335], ["O", 0.0695, 0.7816, 0.7247], ["O", 0.3285, 0.7747, 0.8332], ["O", 0.763, 0.5568, 0.9771], ["O", 0.3983, 0.858, 0.5466], ["Dy", 0.7596, 0.0679, 0.5798], ["O", 0.6542, 0.6646, 0.2319], ["Dy", 0.8041, 0.8871, 0.8469], ["Dy", 0.5516, 0.2952, 0.1382], ["O", 0.781, 0.4871, 0.3593], ["Dy", 0.0038, 0.1548, 0.3948], ["O", 0.596, 0.1438, 0.6008], ["Dy", 0.5195, 0.8181, 0.395], ["O", 0.9399, 0.1361, 0.6456], ["O", 0.3977, 0.9748, 0.0746], ["O", 0.8339, 0.9081, 0.655], ["Dy", 0.423, 0.7013, 0.6575], ["O", 0.7731, 0.3029, 0.1877], ["O", 0.0606, 0.9473, 0.4559], ["Y", 0.2943, 0.1599, 0.7244], ["O", 0.033, 0.3104, 0.2865], ["O", 0.8578, 0.0952, 0.0269], ["O", 0.1964, 0.1453, 0.3822], ["O", 0.5723, 0.2884, 0.946], ["Y", 0.9221, 0.6159, 0.897], ["O", 0.1925, 0.0004, 0.6934], ["O", 0.4168, 0.4914, 0.0095], ["Dy", 0.2634, 0.869, 0.1615], ["O", 0.1457, 0.2598, 0.0782], ["O", 0.5695, 0.1995, 0.3272], ["Dy", 0.954, 0.2509, 0.1148], ["O", 0.5464, 0.7183, 0.0137], ["O", 0.9028, 0.3178, 0.4811], ["O", 0.1692, 0.9696, 0.0187], ["Y", 0.1414, 0.368, 0.9087], ["O", 0.6029, 0.3869, 0.4906], ["O", 0.4291, 0.6521, 0.3367], ["Y", 0.6307, 0.6359, 0.8636], ["O", 0.3599, 0.9254, 0.318]]}, "run_times": ["r²SCAN and HSE06 on the channel's crystal in our DFT code (8 atoms): 9 s on 16 vCPUs (AMD EPYC).", "melt, quench and vibrations of the glass with PET-MAD, 6 runs (100 atoms): 1,499 to 1,558 s each on 4 vCPUs (AMD EPYC).", "r²SCAN relaxation of the glass in our DFT code, 6 runs (100 atoms): 156 to 472 s each on 16 vCPUs (Intel Xeon).", "levels of the glass in our DFT code, once with HSE06 and twice with dielectric-dependent PBE0, 6 runs (100 atoms): 427 to 939 s each on 16 vCPUs (Intel Xeon).", "melt and quench of the insulator on the channel with PET-MAD, 10 runs (225 atoms): 623 to 1,046 s each on 16 vCPUs (AMD EPYC, Intel Xeon).", "r²SCAN relaxation of the stack in our DFT code, 10 runs (225 atoms): 120 to 270 s each on 16 vCPUs (AMD EPYC, Intel Xeon)."]}